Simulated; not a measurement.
{"formula": "WTe2", "space_group": "Pmn2_1", "property": "orbital make-up of the electronic states", "method": {"name": "r²SCAN+rVV10, with Löwdin's projections of the states", "program": "our DFT code", "known_error": "In our tests on 61 crystals, our DFT code and VASP agreed within 0.05 eV on a centre and 1 point on a share nine times in ten, but another choice of orbitals often changes a share by 10 to 60% of itself, and typically moves a centre by 0.1 eV, or by 0.3 for an early metal's d and 0.7 for a metal's p."}, "notes": ["Our DFT code projects the states on free atoms' orbitals, made orthogonal by Löwdin's method, and our own script averages over energy, so counts and shares are approximate.", "A shell's centre is the mean energy of the middle 80% of its filled states, over all its element's atoms, and its marks are the means around their 10% and 90% points. Its count includes its share of the bonds, so a formally empty shell has one too.", "Energies are from the Fermi level, and states are counted down to −17 eV. A shell may have gaps between its marks, so its centre is a mean and needn't be a level. Weight in a distant band can pull a mark far out, and the centre too.", "Densities of states are of both spins, and are converged to about 5%, except beside narrow peaks and in dips. Those at the Fermi level are averaged over about 0.1 eV, so beside a steep edge they take in its tail.", "The rest of the states lies in shells that aren't named, such as most elements' outer s, or in no orbital, as between the atoms. Most metals' empty p shells aren't projected on, so their neighbours' counts and shares take in part of that weight.", "These states are calculated without spin–orbit coupling, which would split Te 5p and W 5d."], "caution": "The crystal's structure or ground state is in some doubt; see the notes after the results.", "values": {"filled_shells": {"W 5d": {"electrons_per_atom": 5.1, "centre_eV": -2.77, "lower_mark_eV": -6.7, "upper_mark_eV": -0.9}, "Te 5s": {"electrons_per_atom": 1.8, "centre_eV": -11.51, "lower_mark_eV": -12.8, "upper_mark_eV": -6.8}, "Te 5p": {"electrons_per_atom": 4.1, "centre_eV": -3.29, "lower_mark_eV": -5.7, "upper_mark_eV": -1.1}}, "states_at_the_fermi_level_per_eV_per_atom": 0.13, "mean_states_per_eV_per_atom_in_ranges_from_the_fermi_level": {"−1.5 to 0 eV": 0.61, "−0.3 to 0 eV": 0.27, "0 to 0.3 eV": 0.094, "0 to 1.5 eV": 0.3}, "shares_at_the_fermi_level_percent": {"Te 5p": 55, "W 5d": 40, "Te 5s": 1, "the rest": 4}, "states_at_the_fermi_level_per_eV_per_atom_of_its_element": {"W 5d": 0.16, "Te 5s": 0.001, "Te 5p": 0.11}}, "structure": {"cell": {"a": 3.5, "b": 6.278, "c": 14.379}, "sites": [["W", "2a", 0, 0.0565, 0], ["W", "2a", 0, 0.5882, 0.4852], ["Te", "2a", 0, 0.1921, 0.3914], ["Te", "2a", 0, 0.3144, 0.8481], ["Te", "2a", 0, 0.6603, 0.0938], ["Te", "2a", 0, 0.8453, 0.6372]], "relaxed_in": "r²SCAN+rVV10", "starting_structure": "a calculated one from the Materials Project"}, "ground_state": {"method": "r²SCAN+rVV10", "program": "our DFT code", "energy_above_hull_meV_per_atom": 0, "magnetic_order": "none"}, "notes_on_the_results": {"notes": ["Within 1.5 eV of the Fermi level the density of states, per eV and atom and averaged over about 0.1 eV, is highest (1.00) at −1.20 eV. Within 1.5 eV of the Fermi level it is lowest (0.080) at +0.10 eV.", "The remaining notes are on the crystal's structure and ground state.", "The ground state's bands, in r²SCAN+rVV10, touch or overlap only slightly, and that functional can close a real gap."]}, "run_times": {"this_property": ["Our DFT code, r²SCAN+rVV10 single point with density of states (12 atoms, 180 k-points, 1,045-point k-mesh for the density of states): 77 s on 16 vCPUs (AMD EPYC)."]}}